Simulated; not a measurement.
{"series": "Core levels of the products of the adsorption of Br2 on bare oxides", "what_changes": "the oxide", "about": "These values are gathered from the members' own records, and the series may have further members that aren't given here. A pair of members is compared in the methods that have both. The methods disagree on it if two put it in opposite orders, each by more than any stated margin, and it's otherwise too close to tell if one is within that margin. Signs are counted likewise. A percentage is null where the mean size is within the margin. Agreement between methods doesn't show that they're right.", "quantities": [{"quantity": "Br 3d5/2 binding energy from the clean face's vacuum level, in eV", "methods_and_checks": ["Plane-wave PAW DFT in VASP 6.6.1, as the difference of total energies with and without a core hole, corrected on a surface for the hole's periodic images. Each functional takes the same structure, which r²SCAN+rVV10 in our DFT code relaxed, mostly from a learned potential's proposal. Each element's binding energies are tied to one measured line, so the functionals' agreement on their size shows little, and it's their changes between members that test them. The runs have a frozen core, and on our test molecules r²SCAN's 2p shifts of Al, Si, P and S were on average 6 to 7% larger than all-electron PySCF's, by up to 0.6 eV, and some metals' were off by as large a share or more. A small shift whose initial- and final-state parts nearly cancel can be off by a larger one. A member with unlike atoms of an element gives the sort that its note names. Unless the quantity names an element, that atom can be of another element from one member to the next, as the one that binds comes first. Outside metals each face has its own zero, its vacuum level, so a change of binding energy between faces includes that of their potentials, and spectra wouldn't show it as it stands. Members can differ in their site and coverage, and their own records have the known errors."], "members": [{"member": "bare monoclinic ZrO₂(-111)", "note": "3d5/2 of Br, bonded to O and Zr of the surface; its own record has a doubt; its sort is unchecked against measurements. Its energy was slow to settle, probably as electrons drifted into a level that the hole pulls down, so every functional's value may include some or all of that transfer.", "r²SCAN": 75.74, "HSE06": 76.0, "PBEsol": 75.67}, {"member": "bare monoclinic HfO₂(-111)", "note": "3d5/2 of Br, bonded to 2 Hf of the surface; its sort is unchecked against measurements", "r²SCAN": 73.7, "HSE06": 73.71, "PBEsol": 73.77}], "agreement": {"margin": 0.1, "all methods": {"on_each_member's_sign": {"agree": 2, "disagree": 0}, "on_each_pair's_order": {"agree": 1, "disagree": 0}}, "HSE06 against r²SCAN": {"on_each_member's_sign": {"agree": 2, "disagree": 0}, "on_each_pair's_order": {"agree": 1, "disagree": 0}, "mean_difference": 0.135, "mean_absolute_difference_as_percent_of_the_mean_size": 0.2, "mean_absolute_difference_in_changes_between_members_as_percent_of_their_mean_size": 12.3}, "PBEsol against r²SCAN": {"on_each_member's_sign": {"agree": 2, "disagree": 0}, "on_each_pair's_order": {"agree": 1, "disagree": 0}, "mean_difference": 0.0, "mean_absolute_difference_as_percent_of_the_mean_size": 0.1, "mean_absolute_difference_in_changes_between_members_as_percent_of_their_mean_size": 6.9}}}, {"quantity": "shift from free Br2's Br bonded to Br, in eV", "methods_and_checks": ["Plane-wave PAW DFT in VASP 6.6.1, as the difference of total energies with and without a core hole, corrected on a surface for the hole's periodic images. Each functional takes the same structure, which r²SCAN+rVV10 in our DFT code relaxed, mostly from a learned potential's proposal. Each element's binding energies are tied to one measured line, so the functionals' agreement on their size shows little, and it's their changes between members that test them. The runs have a frozen core, and on our test molecules r²SCAN's 2p shifts of Al, Si, P and S were on average 6 to 7% larger than all-electron PySCF's, by up to 0.6 eV, and some metals' were off by as large a share or more. A small shift whose initial- and final-state parts nearly cancel can be off by a larger one. A member with unlike atoms of an element gives the sort that its note names. Unless the quantity names an element, that atom can be of another element from one member to the next, as the one that binds comes first. Outside metals each face has its own zero, its vacuum level, so a change of binding energy between faces includes that of their potentials, and spectra wouldn't show it as it stands. Members can differ in their site and coverage, and their own records have the known errors."], "members": [{"member": "bare monoclinic ZrO₂(-111)", "note": "3d5/2 of Br, bonded to O and Zr of the surface; counted from free Br2's Br bonded to Br; its own record has a doubt; its sort is unchecked against measurements. Its energy was slow to settle, probably as electrons drifted into a level that the hole pulls down, so every functional's value may include some or all of that transfer.", "r²SCAN": -1.74, "HSE06": -1.44, "PBEsol": -1.8}, {"member": "bare monoclinic HfO₂(-111)", "note": "3d5/2 of Br, bonded to 2 Hf of the surface; counted from free Br2's Br bonded to Br; its sort is unchecked against measurements", "r²SCAN": -3.77, "HSE06": -3.73, "PBEsol": -3.69}], "agreement": {"margin": 0.1, "all methods": {"on_each_member's_sign": {"agree": 2, "disagree": 0}, "on_each_pair's_order": {"agree": 1, "disagree": 0}}, "HSE06 against r²SCAN": {"on_each_member's_sign": {"agree": 2, "disagree": 0}, "on_each_pair's_order": {"agree": 1, "disagree": 0}, "mean_difference": 0.17, "mean_absolute_difference_as_percent_of_the_mean_size": 6.2, "mean_absolute_difference_in_changes_between_members_as_percent_of_their_mean_size": 12.8}, "PBEsol against r²SCAN": {"on_each_member's_sign": {"agree": 2, "disagree": 0}, "on_each_pair's_order": {"agree": 1, "disagree": 0}, "mean_difference": 0.01, "mean_absolute_difference_as_percent_of_the_mean_size": 2.5, "mean_absolute_difference_in_changes_between_members_as_percent_of_their_mean_size": 6.9}}}, {"quantity": "shift from the substrate's own line, of a surface atom that the species has changed, in eV", "methods_and_checks": ["Plane-wave PAW DFT in VASP 6.6.1, as the difference of total energies with and without a core hole, corrected on a surface for the hole's periodic images. Each functional takes the same structure, which r²SCAN+rVV10 in our DFT code relaxed, mostly from a learned potential's proposal. Each element's binding energies are tied to one measured line, so the functionals' agreement on their size shows little, and it's their changes between members that test them. The runs have a frozen core, and on our test molecules r²SCAN's 2p shifts of Al, Si, P and S were on average 6 to 7% larger than all-electron PySCF's, by up to 0.6 eV, and some metals' were off by as large a share or more. A small shift whose initial- and final-state parts nearly cancel can be off by a larger one. A member with unlike atoms of an element gives the sort that its note names. Unless the quantity names an element, that atom can be of another element from one member to the next, as the one that binds comes first. Outside metals each face has its own zero, its vacuum level, so a change of binding energy between faces includes that of their potentials, and spectra wouldn't show it as it stands. Members can differ in their site and coverage, and their own records have the known errors."], "members": [{"member": "bare monoclinic ZrO₂(-111)", "note": "3d5/2 of surface Zr bonded to 6 O, and to 2 Br of the species; its sort is unchecked against measurements", "r²SCAN": 0.03, "HSE06": 0.03, "PBEsol": 0.01}, {"member": "bare monoclinic HfO₂(-111)", "note": "4f7/2 of surface Hf bonded to 6 O, and to Br of the species; its sort is unchecked against measurements", "r²SCAN": 0.1, "HSE06": 0.11, "PBEsol": 0.09}], "agreement": {"margin": 0.1, "all methods": {"on_each_member's_sign": {"agree": 0, "disagree": 0, "too_close_to_tell": 2}, "on_each_pair's_order": {"agree": 0, "disagree": 0, "too_close_to_tell": 1}}, "HSE06 against r²SCAN": {"on_each_member's_sign": {"agree": 0, "disagree": 0, "too_close_to_tell": 2}, "on_each_pair's_order": {"agree": 0, "disagree": 0, "too_close_to_tell": 1}, "mean_difference": 0.005, "mean_absolute_difference_as_percent_of_the_mean_size": null, "mean_absolute_difference_in_changes_between_members_as_percent_of_their_mean_size": null}, "PBEsol against r²SCAN": {"on_each_member's_sign": {"agree": 0, "disagree": 0, "too_close_to_tell": 2}, "on_each_pair's_order": {"agree": 0, "disagree": 0, "too_close_to_tell": 1}, "mean_difference": -0.015, "mean_absolute_difference_as_percent_of_the_mean_size": null, "mean_absolute_difference_in_changes_between_members_as_percent_of_their_mean_size": null}}}]}